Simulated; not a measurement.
{"formula": "K2MnSe2S", "space_group": "P-1", "property": "electric field gradients and quadrupole couplings", "method": {"name": "r²SCAN+rVV10", "program": "dft", "known_error": "In our tests on 74 crystals, none a known magnet or with a U, 83 quadrupole couplings lay typically 10% from the measured ones, but small ones can be far off, and in four salts with nearly degenerate d orbitals Fe's Mössbauer splittings were mostly 1.6 to 3 times too large."}, "notes": ["The gradients are for atoms at rest. Vzz is the tensor's principal value of largest size. A coupling is the size of eQVzz/h, for the isotope's tabulated quadrupole moment Q (Stone, IAEA, INDC(NDS)-0833, 2021). A site's number counts its element's sites in the structure's order.", "The gradients are those of the magnetic state, whose order, uneven filling of the orbitals or slight distortion can give a site a gradient or an asymmetry that the structure's symmetry forbids. Where it makes a site's atoms differ, the largest is given. An NQR line leaves out the hyperfine field of that order, which would split it.", "The remaining notes are on the crystal's structure and ground state.", "Without a U, the gap in r²SCAN+rVV10 of a compound with moments on an open d shell can be several times too narrow.", "r²SCAN+rVV10 can choose the wrong magnetic order, or give one to a crystal that really has none."], "caution": "Some of these results are doubtful; see the notes after them.", "structure": {"cell": {"a": 6.662, "b": 6.96, "c": 8.67, "alpha": 71.2, "beta": 70.95, "gamma": 67.11}, "sites": [["K", "2i", 0.0905, 0.1821, 0.1427], ["K", "2i", 0.3497, 0.5418, 0.3221], ["Mn", "2i", 0.3807, 0.0444, 0.6669], ["Se", "2i", 0.1583, 0.3633, 0.7343], ["Se", "2i", 0.3833, 0.8136, 0.9204], ["S", "2i", 0.2876, 0.9432, 0.488]], "relaxed_in": "r²SCAN+rVV10", "starting_structure": "a calculated one from the Open Quantum Materials Database"}, "values": {"sites": {"K1": {"Vzz_1e21_V_per_m2": 1.26, "asymmetry": 0.07, "isotope": "39K", "quadrupole_coupling_size_MHz": 1.84, "highest_NQR_line_MHz": 0.921}, "K2": {"Vzz_1e21_V_per_m2": 1.0, "asymmetry": 0.86, "isotope": "39K", "quadrupole_coupling_size_MHz": 1.46, "highest_NQR_line_MHz": 0.815}, "Mn": {"Vzz_1e21_V_per_m2": -1.77, "asymmetry": 0.65, "Vzz_axis": "at 88° to its shortest bond (to S)", "isotope": "55Mn", "quadrupole_coupling_size_MHz": 14.1, "highest_NQR_line_MHz": 3.95}, "Se1": {"Vzz_1e21_V_per_m2": 17.3, "asymmetry": 0.79}, "Se2": {"Vzz_1e21_V_per_m2": 18.1, "asymmetry": 0.92}, "S": {"Vzz_1e21_V_per_m2": -5.12, "asymmetry": 0.43, "isotope": "33S", "quadrupole_coupling_size_MHz": 8.59, "highest_NQR_line_MHz": 4.42}}}, "ground_state": {"method": "r²SCAN+rVV10", "program": "dft", "energy_above_hull_meV_per_atom": 115, "magnetic_order": "antiferromagnetic"}, "notes_on_the_results": {"notes": ["By Löwdin's projections, Mn's d orbitals hold 5.56 electrons, and dxy + dx²−y² − (dxz + dyz)/2 − dz² is −0.15, with z along the axis of Vzz. These counts move charge from anions to cations, so they compare only between sites with like neighbours, and to about 0.03 electron. A positive imbalance makes Vzz more positive, but uneven p orbitals, which aren't counted, often outweigh it.", "Where the asymmetry is near 1, Vzz's sign and axis say little."]}, "run_times": {"this_property": ["r²SCAN+rVV10 single point with electric field gradients (24 atoms, 60 k-points, spin-polarised): 74 s on 16 vCPUs (Intel Xeon).", "r²SCAN+rVV10 single point (24 atoms, 60 k-points, spin-polarised): 3.1 min on 16 vCPUs (Intel Xeon).", "Together these used 69 vCPU-minutes."]}}